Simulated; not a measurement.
{"material": "amorphous Ge₃₆Te₃₉S₂₅", "nominal_atomic_percent": {"Ge": 36.0, "S": 25.0, "Te": 39.0}, "how_its_cells_were_made": "A learned potential (a NEP) cooled 6 melts of about 100 atoms (starting temperature 1200 K) at 0.7 K/ps, under 0.3 GPa, and another, PET-MAD, annealed them. VASP, in r²SCAN+rVV10 without spin, then relaxed each glass's atoms and volume at 0 K. The melts were cooled under a load, which was chosen to bring six trial glasses near their measured densities. So fast a quench leaves more disorder than a real glass has, and the composition may really crystallise or unmix.", "cell": "Number 5 of 6. One cell's values scatter about the glass's.", "atoms_in_the_cell": {"Ge": 36, "S": 25, "Te": 39}, "structure": {"method": "A learned potential's quench, last relaxed in r²SCAN+rVV10 by our DFT code.", "cubic_cell_side_angstrom": 14.52, "positions_angstrom": {"Ge": [[9.03, 9.2, 5.13], [3.04, 10.07, 12.46], [11.7, 10.83, 7.2], [0.58, 11.67, 7.4], [5.82, 11.11, 0.53], [5.36, 7.52, 12.89], [9.75, 2.53, 9.77], [13.48, 8.2, 1.62], [4.73, 5.53, 9.11], [9.84, 13.27, 8.41], [11.32, 3.23, 6.22], [11.02, 10.32, 14.01], [7.18, 14.51, 10.15], [3.52, 11.96, 5.14], [1.06, 2.23, 12.91], [11.85, 6.06, 8.78], [4.24, 0.57, 3.46], [12.18, 5.07, 2.68], [6.18, 10.07, 2.86], [4.95, 2.54, 11.01], [5.43, 9.11, 6.35], [10.11, 1.42, 2.81], [9.32, 11.11, 9.66], [6.3, 1.99, 2.96], [14.1, 5.08, 14.41], [9.56, 10.52, 1.53], [4.4, 1.77, 13.33], [14.19, 5.16, 5.46], [7.23, 2.14, 0.66], [6.66, 11.25, 11.59], [3.08, 4.73, 6.23], [14.17, 8.39, 6.85], [1.73, 0.7, 6.03], [8.89, 6.58, 8.29], [12.88, 3.82, 11.38], [12.33, 12.69, 1.86]], "S": [[13.45, 1.82, 12.29], [14.04, 5.52, 12.24], [1.44, 9.63, 7.24], [10.58, 12.59, 6.37], [12.03, 4.54, 0.53], [8.04, 1.84, 11.03], [11.95, 7.26, 3.01], [7.8, 14.11, 8.04], [12.75, 8.87, 14.14], [7.18, 10.44, 9.55], [12.62, 9.53, 5.67], [13.13, 3.97, 9.22], [0.99, 3.41, 0.3], [12.13, 5.48, 6.26], [0.53, 6.71, 1.01], [13.66, 7.58, 8.82], [6.1, 0.51, 14.12], [10.16, 9.56, 8.18], [5.01, 0.33, 10.08], [11.25, 11.03, 2.96], [0.99, 3.96, 6.77], [0.56, 7.16, 5.17], [13.19, 11.63, 8.66], [14.02, 4.08, 3.5], [8.08, 13.05, 11.65]], "Te": [[6.89, 4.46, 14.11], [2.94, 5.82, 11.03], [8.05, 12.54, 1.16], [2.25, 3.04, 10.66], [8.96, 3.76, 7.56], [2.52, 12.64, 8.79], [0.7, 12.86, 5.09], [4.35, 12.31, 12.19], [10.46, 7.08, 11.37], [3.52, 4.66, 3.68], [4.61, 3.28, 7.76], [7.12, 11.22, 5.06], [11.04, 9.92, 11.38], [9.72, 1.57, 0.3], [0.48, 9.84, 2.95], [4.23, 8.71, 3.97], [11.47, 12.93, 13.95], [1.72, 1.25, 3.32], [4.45, 0.0, 6.01], [10.33, 4.11, 11.83], [0.86, 14.47, 9.87], [11.48, 0.62, 9.22], [7.4, 9.44, 13.32], [8.4, 8.38, 2.52], [4.24, 4.04, 0.19], [12.48, 0.42, 3.25], [3.51, 8.71, 0.07], [3.55, 7.05, 7.34], [8.12, 0.64, 4.31], [7.02, 6.09, 10.19], [10.04, 3.94, 3.77], [4.3, 8.69, 10.64], [2.35, 0.23, 13.91], [0.22, 11.88, 1.23], [4.11, 12.63, 2.57], [14.21, 12.8, 11.97], [6.23, 4.42, 3.93], [0.64, 10.35, 11.41], [7.38, 7.17, 6.01]]}}, "density": {"method": "The volume that VASP's r²SCAN+rVV10 gave after the learned potential's quench.", "known_error": "It was about 4% under the measured density in 32 chalcogenide glasses and films.", "g_per_cm3": 4.55}, "thermal_conductivity": {"method": "Calculated by the harmonic theory of Allen and Feldman, in r²SCAN+rVV10 without spin, by our plane-wave PAW DFT code. That relaxed the cell's atoms again at its volume, to 0.003 eV/Å, and found its force constants by perturbation theory, at 300 eV and Γ. They were interpolated to 4×4×4 wavevectors. The long-ranged forces of the Born charges are left out in this cell, where the filled and empty levels at that k-point, which may be a defect's, lie within 0.5 eV, and the levels there are smeared by 0.05 eV. A mode's diffusivity sums its couplings to the others by the heat flux, and we gave that sum's delta function a Gaussian's standard deviation of 0.42 meV, which is four spacings of the lower half of the modes. The modes have Bose–Einstein statistics, and the structure is frozen at every temperature. Anharmonicity, the long free paths of sound waves, any electrons' heat and a film's interfaces are left out.", "known_error": "It usually reads low, and it failed its check on changes. For about 35 chalcogenide glasses and films at room temperature, it gave a median of about 0.75 of the measured value, and 0.6 to 1.15 for eight in ten. Most bulk selenides read about 0.7, as did Ge₂Sb₂Te₅, the best-measured film, while one laboratory's films and two Te-rich glasses mostly read high. It followed the changes among bulk Ge–Ga–Se glasses, but among like tellurides it did worse than assuming none. Other temperatures are unchecked, and many such glasses soften or crystallise below 600 K.", "at_300_k_w_per_m_k": 0.14, "along_x_y_and_z_at_300_k_w_per_m_k": [0.138, 0.145, 0.138], "by_temperature_w_per_m_k": {"100 K": 0.127, "150 K": 0.135, "200 K": 0.138, "250 K": 0.139, "300 K": 0.14, "400 K": 0.141, "500 K": 0.142, "600 K": 0.142}}, "run_times": ["r²SCAN+rVV10 relaxation, perturbation theory and Allen–Feldman sums in our DFT code (100 atoms): 700 s on 16 vCPUs (AMD EPYC)."]}